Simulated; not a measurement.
{"formula": "LiNiPdF6", "space_group": "P4_2nm", "property": "electric field gradients and quadrupole couplings", "method": {"name": "r²SCAN+U (U = 2.4 eV on Ni)", "program": "our DFT code", "known_error": "In our tests on 74 crystals, none a known magnet or with a U, 83 quadrupole couplings lay typically 10% from the measured ones, but small ones can be far off, and in four salts with nearly degenerate d orbitals Fe's Mössbauer splittings were mostly 1.6 to 3 times too large."}, "notes": ["The gradients are for atoms at rest. Vzz is the tensor's principal value of largest size. A coupling is the size of eQVzz/h, for the isotope's tabulated quadrupole moment Q (Stone, IAEA, INDC(NDS)-0833, 2021). A site's number counts its element's sites in the structure's order.", "The gradient at Ni is less sure than the known error says. In our repeats of gradients over 0.3 × 10²¹ V/m² that passed our other checks, our DFT code's and VASP's sizes differed by over a quarter at 17 of 48 sites of Ni and 12 of 44 of Ir, against 4% of all others.", "The remaining notes are on the crystal's structure and ground state.", "r²SCAN+U can choose the wrong magnetic order, or give one to a crystal that really has none."], "caution": "The crystal's structure or ground state is in some doubt; see the notes after the results.", "values": {"sites": {"Li": {"Vzz_1e21_V_per_m2": 0.082, "asymmetry": 0.72, "Vzz_axis": "towards a neighbouring F", "isotope": "7Li", "quadrupole_coupling_size_MHz": 0.079, "highest_NQR_line_MHz": 0.043}, "Ni": {"Vzz_1e21_V_per_m2": 3.3, "asymmetry": 0.77, "isotope": "61Ni", "quadrupole_coupling_size_MHz": 12.9, "highest_NQR_line_MHz": 7.07}, "Pd": {"Vzz_1e21_V_per_m2": null}, "F1": {"Vzz_1e21_V_per_m2": 15.4, "asymmetry": 0.67}, "F2": {"Vzz_1e21_V_per_m2": 16.6, "asymmetry": 0.5}, "F3": {"Vzz_1e21_V_per_m2": 16.9, "asymmetry": 0.43}}}, "structure": {"cell": {"a": 4.635, "c": 9.433}, "sites": [["Li", "2a", 0, 0, 0], ["Ni", "2a", 0, 0, 0.3357], ["Pd", "2a", 0, 0, 0.6695], ["F", "4c", 0.1975, 0.1975, 0.4981], ["F", "4c", 0.1999, 0.1999, 0.8381], ["F", "4c", 0.1983, 0.1983, 0.1704]], "relaxed_in": "r²SCAN+U (U = 2.4 eV on Ni)", "starting_structure": "a calculated one from the Alexandria database"}, "ground_state": {"method": "r²SCAN+U", "program": "our DFT code", "energy_above_hull_meV_per_atom": 23, "magnetic_order": "antiferromagnetic"}, "notes_on_the_results": {"notes": ["In 10²¹ V/m², Vzz comes out as −18.5 (asymmetry 0.11) at Pd. That isn't given as a value, since it's what is left of large parts that cancel, on which our codes have disagreed.", "The gradients are those of the magnetic state, whose order, uneven filling of the orbitals or slight distortion can give a site a gradient or an asymmetry that the structure's symmetry forbids. Where it makes a site's atoms differ, the largest is given. Vzz runs from −9.5 to +15.4 at F1 and from +10.7 to +16.6 at F2. An NQR line leaves out the hyperfine field of that order, which would split it.", "The remaining notes are on the crystal's structure and ground state.", "In its magnetic order, a distortion strains the crystal by up to 1.8% and shifts atoms by up to 0.10 Å, which is averaged out in the structure that is given.", "The crystal has moments on Pd, which has no U, and in our tests on such compounds the gap in r²SCAN+U was typically a third of HSE06's."]}, "run_times": {"this_property": ["Our DFT code, r²SCAN+U single point with electric field gradients (36 atoms, 128 k-points, spin-polarised): 2.2 min on 16 vCPUs (Intel Xeon)."]}}